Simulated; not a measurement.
{"formula": "TiV3O9", "space_group": "Cc", "property": "spontaneous polarisation and its reversal", "method": {"name": "r²SCAN+U (U = 1.4 eV on Ti and 1 eV on V), by the Berry phase along a path from a relaxed non-polar structure, at 0 K", "program": "The DFT code, with our own scripts for that structure, the path, the branch and the barrier", "known_error": "The error of these figures isn't known, since our tests against measurement counted no such run."}, "notes": ["Of two far references that were found, DFT was given only the one that a learned potential, PET-OMat, chose after relaxing each itself. No value here is the potential's.", "The search can miss a real ferroelectric, as in our tests it did NaNO₂, which reverses by turning its groups.", "The remaining notes are on the crystal's structure and ground state.", "r²SCAN+U can choose the wrong magnetic order, or give one to a crystal that really has none.", "A U can give moments to a compound with one d electron that really has none, as it does the metal SrVO₃, and VO₂, whose ions really pair."], "caution": "Some of these results are doubtful; see the notes after them.", "structure": {"cell": {"a": 14.106, "b": 6.979, "c": 10.124, "beta": 126.38}, "sites": [["Ti", "4a", 0, 0.2448, 0], ["V", "4a", 0.122, 0.4045, 0.813], ["V", "4a", 0.2529, 0.0284, 0.7527], ["V", "4a", 0.3684, 0.3984, 0.6767], ["O", "4a", 0.016, 0.355, 0.8392], ["O", "4a", 0.0832, 0.4531, 0.1502], ["O", "4a", 0.1428, 0.1008, 0.0914], ["O", "4a", 0.1919, 0.1824, 0.8141], ["O", "4a", 0.2449, 0.4921, 0.5018], ["O", "4a", 0.3278, 0.1636, 0.6968], ["O", "4a", 0.3495, 0.1224, 0.4046], ["O", "4a", 0.4087, 0.4691, 0.3404], ["O", "4a", 0.4776, 0.381, 0.6549]], "relaxed_in": "r²SCAN+U (U = 1.4 eV on Ti and 1 eV on V)", "starting_structure": "a calculated one from the Alexandria database"}, "values": {"spontaneous_polarisation_μC_per_cm2": null, "switching_barrier_upper_bound_meV_per_atom": null, "polar_well_depth_upper_bound_meV_per_atom": null, "ideal_switching_field_upper_bound_MV_per_cm": null}, "ground_state": {"method": "r²SCAN+U", "program": "dft", "energy_above_hull_meV_per_atom": 46, "magnetic_order": "ferromagnetic", "kind_of_order_is_decided_in_this_method": false}, "notes_on_the_results": {"notes": ["This run failed a check, so its figures are only in these notes, as calculated, and aren't given as values. The route that was found is so long and so high that it says little of the crystal's own polarisation.", "The polarisation came out as 27.0 μC/cm², along [0.18 0 1]. The polarisation is the change from the reference, a non-polar structure halfway to the reversed crystal, on the one branch that the Berry phase follows over 18 points of a path from there to the crystal, which are interpolated and not relaxed. It is the charge that this route carries, and one that moves other atoms, or turns whole molecules, can give another size or the opposite sign.", "Relaxed with its symmetry held, the reference has space group C2/c, and came out 17.3 meV per atom above the crystal.", "With its own axes and origin, it has a = 13.937 Å, b = 7.022 Å, c = 10.038 Å and beta = 125.79°, with Ti at 4e (0, 0.482, 0.25), V at 4c (0.25, 0.25, 0), V at 8f (0.1234, 0.0999, 0.1807), O at 4a (0, 0, 0), O at 8f (0.0765, 0.3234, 0.1963), O at 8f (0.1106, 0.3701, 0.9158), O at 8f (0.1649, 0.0362, 0.8422) and O at 8f (0.2343, 0.123, 0.162).", "From the reference to the crystal, the crystal's sites move along the polarisation by Ti +0.58, V1 +0.54, V2 −0.37, V3 +0.17, O1 −0.25, O2 +0.76, O3 −0.62, O4 +0.68, O5 +0.79, O6 −0.37, O7 −1.06, O8 +0.83 and O9 −0.75 Å, measured from the mean of the O atoms. The largest shift in any direction is 2.04 Å, of O.", "Barrier to reversal: at most 335 meV per atom, at 36% of the way from the crystal to the reference. The points between the two are interpolated and not relaxed, so the hump may be far smaller or absent on a better path, and another route could be easier. Without the hump, the barrier would be the reference's own height.", "No switching field is given, since that needs a clear barrier, and a polarisation that is sizeable and grows steadily all along the path.", "The path has a gap at every point that was calculated, and the reference's is 1.17 eV.", "The search found only far references, which take a large shear, or a shift of over 1.2 Å for some atom or 0.56 Å as a root mean square. A real crystal may well not switch by so long a route.", "With a U this crystal's electrons have several states, which weren't searched again in the reference. That could therefore lie lower, so its energy, the well's depth and the field aren't given as values. Where a reference slides back into the crystal, it is relaxed again from a symmetric filling of the orbitals, which can leave it tens of meV per atom too high.", "A path with a barrier of over 300 meV per atom doesn't show that a field could reverse the crystal.", "The remaining notes are on the crystal's structure and ground state.", "The magnetic order is undecided, since the lowest states are too close to rank with confidence."]}, "run_times": {"this_property": ["The learned potential PET-OMat, screening of polarisation-switching paths (26 atoms, 2 paths): 27 s on 4 vCPUs (AMD EPYC).", "r²SCAN+U relaxation, 2 runs (26 atoms, 48 k-points, spin-polarised): 26 s (2 steps) and 97 s (16 steps) on 16 vCPUs (AMD EPYC).", "r²SCAN+U single point (26 atoms, 108 k-points, spin-polarised): 36 s on 16 vCPUs (AMD EPYC).", "r²SCAN+U single point with band energies, 2 runs (26 atoms, 108 k-points, spin-polarised): 44 s (bands at 10 k-points) and 75 s (bands at 72 k-points) on 16 vCPUs (AMD EPYC).", "r²SCAN+U single point with Berry-phase polarisation, 20 runs (26 atoms, 4×4×4 k-mesh, spin-polarised): 1.7 to 4.0 min each on 16 vCPUs, summing to 45 min.", "Together these used 13 vCPU-hours."]}}